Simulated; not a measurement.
{"fragment": "Hf(MeCp)2(NH)", "formula": "HfC12H15N", "abbreviations": {"MeCp": "methylcyclopentadienyl, C6H7"}, "face": "HfN(100)", "about": "Part of a network of reactions for the thermal atomic layer deposition of HfN on itself. The slab was cut from the crystal at rev-vdW-DF2's lattice (a = 4.529 Å), and is 6.9 Å thick, with its lowest 50% of atoms held and Hf and N outermost. In rev-vdW-DF2 it had the lowest surface energy of 6 endings with the film's own formula, of 6 low-index faces that aren't polar, each in its smallest cell. In rev-vdW-DF2's tests of this slab with Cl, CO and an adatom, a finer k-mesh than the energies' moved an energy of adsorption by up to 0.02 eV (1.1%), a wider cell (where the site was the same) by 0.01 eV (0.6%), and more held layers by 0.07 eV (3.0%), where the percentages are of those energies' mean size. Its low work function can bring the program's warning of density in the vacuum, but 7.5 Å more vacuum moved the energies of NH₃, NH₂ and Br by at most 0.001 eV (0.1% of their binding). Vibrations are taken on a rigid slab, so by the reduced mass the stretch of a bond to one of its N, other than H's, can be a quarter or more too low.", "method": "Plane-wave PAW DFT. rev-vdW-DF2 made the structures and vibrations, from starts that learned potentials proposed, and r²SCAN+rVV10, optB88-vdW and RPBE are single points on those structures. optB88-vdW is close kin to rev-vdW-DF2, so their agreement shows little, and RPBE has no dispersion, so it binds large fragments too weakly. A star marks what is adsorbed. Each fragment is alone in its cell on a clean face, where a film that grows is crowded and rough. Energies are electronic, with no zero-point energy unless they say so. The slab is Hf60N60, with its lowest 60 atoms held, in a cell of 1.54 nm² by 27.5 Å, with a dipole correction. Its k-mesh is 2×2 shifted for structures and 3×3 shifted for energies, which are extrapolated from a Gaussian smearing of 0.2 eV. Each energy had a search for lower electronic states. rev-vdW-DF2's also tested for a magnet, and the other methods have spin only where it found one. Free molecules and solids were relaxed in rev-vdW-DF2 too, in cells and meshes of their own, and each method has one cutoff for them and the slab. Atoms count as bonded within 1.22 times the sum of their covalent radii plus 0.1 Å, and hollows of different stacking aren't told apart. Wavenumbers are with the slab held still, so by the reduced mass the stretch of a bond to one of its atoms is too low, by up to about half where that atom is much the lighter.", "search": "The learned potential PET-MAD relaxed 112 starts, which were made by docking it at random sites. It then tried 96 changes to the lowest. Another learned potential relaxed 144 more starts. DFT relaxed 4 of the proposed structures. Its state came from none of those searches' starts, but from a second search or a saddle's descent.", "known_errors": ["Against 9 binding energies of H, O and small molecules on Ru, Rh and Ir, derived from measurements, the mean absolute error was 0.33 eV (29% of the mean size) in rev-vdW-DF2, 0.49 (43%) in r²SCAN+rVV10, 0.33 (29%) in optB88-vdW and 0.29 (25%) in RPBE. In rev-vdW-DF2, all of them were too strong. RPBE's error is mostly that of NH₃ and two alkanes, which it binds too weakly or not at all. In rev-vdW-DF2, 7 differences between them of over 0.2 eV (0.61 on average) were 25% off, and 100% had the right sign. So rev-vdW-DF2 missed our pass mark (0.2 eV and 25%, with differences under 50% off and 85% right in sign). Trends between faces are barely tested. No measured case had a halogen, a precursor or a large ligand, or was on Mo or a compound.", "In all 26 whole reactions that were checked against tabulated enthalpies (of metal halides, carbonyls and RuO₄), all four methods put the way from the gaseous precursor to the film too far uphill, by a mean 1.6 to 1.9 eV a molecule (47% to 57% of the mean size). Their spread doesn't show this error, and how it's shared among the steps is unknown.", "A random 75 early fragments were searched again, about three times as hard and from another seed. In rev-vdW-DF2 that found a state over 0.1 eV lower (3% of a mean formation energy) in 6 of them, by at most 0.8 eV. The larger ones among them had had about 50 to 65 starts on PET-MAD, where later ones have 112."], "first_starts_that_became_something_else_on_PET-MAD": {"HfH(cyclo[C(CH3)CHCCHCH])(MeCp)(NH)*": 1, "HfH(cyclo[C(CH3)CCHCHCH])(MeCp)(NH)*": 1}, "formation_energy_eV": {"reaction": "Hf(solid) + 12 CH4(g) + NH3(g) → Hf(MeCp)2(NH)* + 18 H2(g)", "rev-vdW-DF2": 8.14, "r²SCAN+rVV10": 9.03, "optB88-vdW": 7.71, "RPBE": 12.45, "range": "4.74 eV, 51% of their mean size (1.32 eV without RPBE)", "signs": "agree"}, "in_rev-vdW-DF2": {"bonded": "Hf to 4 Hf and 1 N; C to 1 Hf (×3); N to 1 Hf", "bonds_to_the_slab_Å": {"Hf1–N(s)": [2.22], "Hf1–Hf(s)": [3.05, 3.07, 3.35, 3.46], "C6–Hf(s)": [2.85], "C11–Hf(s)": [2.83], "C13–Hf(s)": [2.39], "N28–Hf(s)": [2.1]}, "own_bonds_Å": {"C2–C6": 1.5, "C6–C7": 1.42, "C7–C9": 1.42, "C9–C11": 1.41, "Hf1–C13": 2.5, "C6–C13": 1.5, "C11–C13": 1.49, "Hf1–H14": 2.08, "C13–H14": 1.18, "Hf1–C19": 2.52, "C15–C19": 1.5, "Hf1–C20": 2.52, "C19–C20": 1.42, "Hf1–C22": 2.5, "C20–C22": 1.43, "Hf1–C24": 2.49, "C22–C24": 1.42, "Hf1–C26": 2.48, "C19–C26": 1.43, "C24–C26": 1.44, "Hf1–N28": 2.01}, "bader_charge_e": -1.09, "bader_charges_e": {"Hf1": 1.8, "C2": 0.01, "C6": -0.15, "C7": -0.12, "C9": -0.12, "C11": -0.2, "C13": -0.45, "C15": 0.04, "C19": -0.09, "C20": -0.16, "C22": -0.16, "C24": -0.2, "C26": -0.26, "N28": -1.41}, "work_function_eV": {"clean": 2.87, "with_it": 2.75}, "d_band_centre_of_the_bonded_atoms_when_clean_eV": 1.44, "largest_move_of_a_slab_atom_Å": 0.23, "wavenumbers_cm-1": "40 66 69 72 83 88 128 132 153 159 163 175 190 211 227 261 273 286 295 324 342 349 457 510 565 591 597 599 608 614 624 658 674 717 740 758 785 789 820 821 847 849 903 915 938 957 970 991 1014 1021 1021 1036 1043 1064 1163 1181 1204 1214 1222 1325 1345 1347 1356 1361 1370 1378 1405 1408 1431 1441 1444 1465 2151 2866 2929 2934 2979 2981 3006 3007 3056 3073 3075 3091 3118 3132 3416", "poses_and_their_eV_above_it_on_the_structures_mesh": [["Hf to 4 Hf and 1 N; C to 1 Hf (×3); N to 1 Hf", 0.0], ["Hf to 4 Hf and 1 N; C to 1 Hf (×2); H to 1 Hf (×2); N to 1 Hf", 0.33], ["Hf to 4 Hf and 1 N; C to 1 Hf (×2); H to 1 Hf (×2); N to 1 Hf", 0.43]], "structure_Å": "Hf1 0.00 0.00 2.23; C2 0.56 -3.85 2.96; H3 1.34 -3.28 2.43; H4 0.65 -3.57 4.03; H5 0.78 -4.93 2.89; C6 -0.82 -3.53 2.46; C7 -1.93 -4.39 2.60; H8 -1.85 -5.46 2.82; C9 -3.13 -3.64 2.58; H10 -4.13 -4.04 2.76; C11 -2.80 -2.28 2.38; H12 -3.49 -1.44 2.54; C13 -1.32 -2.12 2.37; H14 -0.92 -1.53 3.30; C15 2.56 1.64 4.10; H16 3.12 1.70 3.16; H17 2.82 2.52 4.72; H18 2.89 0.75 4.65; C19 1.08 1.61 3.84; C20 0.10 0.90 4.58; H21 0.30 0.21 5.40; C22 -1.19 1.22 4.06; H23 -2.14 0.83 4.41; C24 -1.02 2.14 2.99; H25 -1.81 2.69 2.48; C26 0.40 2.37 2.84; H27 0.85 3.20 2.28; N28 1.82 -0.84 2.18; H29 2.56 -0.88 2.89; Hf(s) -1.96 1.44 -0.09; Hf(s) 1.21 2.25 -0.10; Hf(s) -1.18 -1.74 0.01; Hf(s) 1.99 -0.94 0.09; N(s) 0.03 0.24 0.02; Hf(s) -0.40 -4.78 -0.06; Hf(s) -4.21 -2.48 -0.06"}, "notes_on_the_results": {"doubts": ["It has a ring that lies on the slab, and holds its Hf by only one carbon, so it's well on the way to splitting."]}, "run_times": ["a search for a fragment's poses with the learned potential PET-MAD (149 atoms): 1,401 s on 16 vCPUs (Intel Xeon).", "relaxations with a learned potential, and not DFT (149 atoms): 39 s on one shared H100.", "rev-vdW-DF2 relaxation of a slab, 5 runs (120 to 149 atoms): 125 to 2,538 s each on 16 vCPUs (AMD EPYC, Intel Xeon).", "a run of the DFT code that needed more memory, 2 runs (120 to 149 atoms): 321 to 345 s each on 16 vCPUs (AMD EPYC, Intel Xeon).", "rev-vdW-DF2 single point on a slab, with a search for lower electronic states, 2 runs (120 to 149 atoms): 572 to 1,102 s each on 32 vCPUs (AMD EPYC, Intel Xeon).", "r²SCAN+rVV10 single point on a slab, with a search for lower electronic states, 2 runs (120 to 149 atoms): 801 to 994 s each on 16 vCPUs (AMD EPYC, Intel Xeon).", "optB88-vdW single point on a slab, with a search for lower electronic states, 2 runs (120 to 149 atoms): 248 to 323 s each on 16 vCPUs (AMD EPYC, Intel Xeon).", "RPBE single point on a slab, with a search for lower electronic states, 2 runs (120 to 149 atoms): 226 to 322 s each on 16 vCPUs (Intel Xeon).", "rev-vdW-DF2 single point on a slab, with a search for lower electronic states (120 atoms): 122 s on 16 vCPUs (AMD EPYC).", "rev-vdW-DF2 force constants of an adsorbate by finite differences in the DFT code, 5 runs (149 atoms): 1,567 to 3,138 s each on 16 vCPUs (AMD EPYC, Intel Xeon)."]}